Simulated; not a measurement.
{"formula": "FrAl(NH2)4", "space_group": "P4/n", "property": "electric field gradients and quadrupole couplings", "method": {"name": "r²SCAN+rVV10", "program": "dft", "known_error": "In our tests on 74 crystals, 83 quadrupole couplings of various elements lay typically 10% from the measured ones, and within 25% four times in five, though small ones can be far off."}, "notes": ["The gradients are for atoms at rest. Vzz is the tensor's principal value of largest size. A coupling is the size of eQVzz/h, for the isotope's tabulated quadrupole moment Q (Stone, IAEA, INDC(NDS)-0833, 2021). A site's number counts its element's sites in the structure's order.", "We haven't compared a gradient at Fr with measurement, so the known error doesn't cover it.", "Our tests had no ²H, and no ¹⁴N in a molecule. Where water or a CH₃, NH₃ or NH₄ group turns, a measured coupling is an average, and can be far smaller.", "The values leave out spin–orbit coupling.", "The remaining notes are on the crystal's structure and ground state.", "Nearly all the compounds of Fr from which the hull is built are copies of like elements' compounds, so a missing competing phase is likelier than usual.", "The gap in r²SCAN+rVV10 is typically 20 to 30% too narrow, by our tests."], "structure": {"origin_choice": 2, "cell": {"a": 7.482, "c": 5.271}, "sites": [["Fr", "2c", 0.25, 0.25, 0.2532], ["Al", "2a", 0.25, 0.75, 0], ["N", "8g", 0.0758, 0.6768, 0.2257], ["H", "8g", 0.0321, 0.4039, 0.795], ["H", "8g", 0.0728, 0.7328, 0.4007]], "relaxed_in": "r²SCAN+rVV10", "starting_structure": "a guess, made by putting other elements into another crystal's structure, with its cell estimated from like compounds, by learned potentials and a fit to DFT's volumes"}, "values": {"sites": {"Fr": {"Vzz_1e21_V_per_m2": 10.1, "asymmetry": 0.0}, "Al": {"Vzz_1e21_V_per_m2": -0.96, "asymmetry": 0.0, "Vzz_axis": "along c", "isotope": "27Al", "quadrupole_coupling_size_MHz": 3.4, "highest_NQR_line_MHz": 1.02}, "N": {"Vzz_1e21_V_per_m2": -7.01, "asymmetry": 0.74, "isotope": "14N", "quadrupole_coupling_size_MHz": 3.46, "highest_NQR_line_MHz": 3.24}, "H1": {"Vzz_1e21_V_per_m2": 3.72, "asymmetry": 0.13, "isotope": "2H", "quadrupole_coupling_size_MHz": 0.257, "highest_NQR_line_MHz": 0.201}, "H2": {"Vzz_1e21_V_per_m2": 3.8, "asymmetry": 0.14, "isotope": "2H", "quadrupole_coupling_size_MHz": 0.263, "highest_NQR_line_MHz": 0.206}}}, "ground_state": {"method": "r²SCAN+rVV10", "program": "dft", "energy_above_hull_meV_per_atom": 0, "magnetic_order": "none"}, "notes_on_the_results": {"notes": ["By Löwdin's projections, Al's p orbital along the axis of Vzz holds 0.41 electrons, and the two across it 0.47 each on average. These counts move charge from anions to cations, so they compare only between sites with like neighbours, and to about 0.03 electron. In our tests an imbalance of under 0.2 electron followed the gradient poorly."]}, "run_times": {"this_property": ["r²SCAN+rVV10 single point with electric field gradients (28 atoms, 128 k-points): 12 s on 16 vCPUs (Intel Xeon).", "r²SCAN+rVV10 single point (28 atoms, 128 k-points): 12 s on 16 vCPUs (Intel Xeon).", "Together these used 6.4 vCPU-minutes."]}}